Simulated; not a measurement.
{"formula": "Rb3AlF6", "space_group": "C2/m", "property": "spin–orbit splittings at the band edges", "method": {"name": "r²SCAN with spin–orbit coupling", "program": "dft", "known_error": "In our tests on 11 semiconductors with no atom heavier than tellurium, r²SCAN's split-off energies were typically 5% under the measured ones (in Carrier and Wei, arXiv:cond-mat/0403409), while its gaps are usually too narrow, and its spin splittings have had only one test against measurement (Sakano et al., arXiv:1205.3005)."}, "notes": ["The bands, and so the gap, were made self-consistent with spin–orbit coupling, with no atom moved.", "The crystal has an inversion, which with time reversal keeps every level twofold, so no band's spins are split.", "Coordinates of k are in the reciprocal axes of the conventional cell.", "The remaining notes are on the crystal's structure and ground state.", "The crystal lies 9 meV per atom above another structure of this formula, one from OQMD in space group I4/m.", "The gap of a halide in r²SCAN is typically 25 to 35% too narrow, by our tests."], "values": {"r²SCAN_gap_without_the_coupling_eV": 7.23, "r²SCAN_gap_with_the_coupling_eV": 7.23, "valence_top_at": "zone-boundary point k = (0, 0, 0.5)", "conduction_bottom_at": "Γ", "valence_spin_splitting_meV": 0, "valence_spin_splitting_coefficient_α_eV_Å": 0, "conduction_spin_splitting_meV": 0, "conduction_spin_splitting_coefficient_α_eV_Å": 0}, "structure": {"cell": {"a": 10.717, "b": 6.159, "c": 6.374, "beta": 124.48}, "sites": [["Rb", "2a", 0, 0, 0], ["Rb", "4i", 0.2443, 0, 0.7396], ["Al", "2d", 0, 0.5, 0.5], ["F", "4i", 0.3011, 0, 0.2358], ["F", "8j", 0.0379, 0.2915, 0.3412]], "relaxed_in": "r²SCAN", "starting_structure": "a calculated one from the Alexandria database"}, "ground_state": {"method": "r²SCAN", "program": "dft", "energy_above_hull_meV_per_atom": 9, "magnetic_order": "none"}, "notes_on_the_results": {"notes": ["Without the coupling, the valence edge at the zone-boundary point k = (0, 0, 0.5) has three levels within 134 meV. With it, the second pair of levels there lies 90 meV lower than the first, and the third 139 meV lower. The closest fit to one threefold level has a split-off energy of 30 meV. That doesn't count as a value, since unrelated levels can fit so small an energy by chance.", "Without the coupling, the conduction edge isn't a threefold level that lies clear of the other bands, so it gets no split-off energy.", "The remaining notes are on the crystal's structure and ground state.", "The crystal's relaxation began in space group P2_1/c with 20 atoms in the primitive cell, and ended within 0.03 Å of the higher symmetry of space group C2/m."]}, "run_times": {"this_property": ["r²SCAN+SOC single point with band energies (10 atoms, 48 k-points, with a search for the band edges over many further k-points): 9 s on 16 vCPUs (Intel Xeon)."]}}